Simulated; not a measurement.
{"title": "Selective deposition: Ru(tmm)(CO)₃ [tricarbonyl(trimethylenemethane)ruthenium] on a layer of the inhibitor BuNH₂ [butylamine] on bare Ru(0001)", "layer": {"each_molecule_binds_by": "BuNH₂ → C₄H₁₀N* + ½ H₂", "molecules_in_the_full_cell": 4, "molecules_per_nm2": 2.5, "note": "The layer is taken as given here, whether or not it would form and last at a process's temperature."}, "notation": "A star marks what is bound to the surface, and an inhibitor's group is written as its formula in square brackets.", "series": [{"series": "Selective deposition: Ru(tmm)(CO)₃ [tricarbonyl(trimethylenemethane)ruthenium] on a layer of BuNH₂ [butylamine] on each surface", "what_changes": "the surface"}, {"series": "Selective deposition: each precursor on a layer of BuNH₂ [butylamine] on bare Ru(0001)", "what_changes": "the precursor"}, {"series": "Selective deposition: Ru(tmm)(CO)₃ [tricarbonyl(trimethylenemethane)ruthenium] on a layer of each inhibitor on bare Ru(0001)", "what_changes": "the inhibitor"}], "method": {"slab": "The slab was cut from the bulk crystal, with 4 atomic layers. The lowest 2 are held at the bulk's places. Its pattern was then repeated in a wider cell. Learned potentials proposed the layer's packing. For this record DFT relaxed all but the 50 held atoms of the slab's 160 (Ru₁₀₀C₁₆H₄₀N₄), in a periodic cell of 13.49 by 13.49 Å at 120° (1.57 nm²) that is 27.5 Å high. Those atoms and that height are the full layer's.", "dft": "Plane-wave PAW DFT, with a cutoff of 540 eV (around which the plane waves fade out), a 2×2 mesh of k-points shifted from Γ by 0.5 and 0.5 of a step, Gaussian smearing of 0.2 eV and a dipole correction. Each gas is one molecule in a box, at the same cutoff. Structures were converged on r²SCAN+rVV10's own forces, to 0.05 eV/Å, or at worst 0.1, unless a doubt says otherwise, by our optimiser, in which a learned potential only chooses the next point. Each energy is then a single point with a search for lower electronic states, magnetic ones included. The values in optB88-vdW and rev-vdW-DF2 are such single points on r²SCAN+rVV10's structures, and not those methods' own minima or saddles.", "search": "The structures were proposed by the potential PET-MAD (PET-MAD-S 1.6, learned from r²SCAN without spin), with D3(BJ) added. For binding, the whole precursor was dropped on the layer from up to 32 starts, and the lowest were briefly annealed with the layer. A reaction's own start counts as bound too, unless the potential's way in to it has a hump that would hinder it. A lower start behind such a hump is noted, or listed as a reaction if it binds by over 1.8 eV. Each search's energies count from the lowest, in DFT, of a few forms of the layer alone, among them any lower one that it had itself made. These reactions were searched, unless a note says otherwise: up to three sorts with the face itself, at the roomiest places that the layer leaves, and the likeliest of a few sorts of attack on the inhibitor. For each, the precursor was lowered into the layer from up to 32 starts, held with its bonds half made, and annealed. The lowest structures were climbed to saddles, or scanned along those bonds. Where the top was low, the precursor was also drawn back out by stages, to look for a higher point on its way in. DFT then converged the best path's top and its products, but didn't follow the path between them. A saddle has a negative curvature in DFT along the reacting bonds, and may have soft unstable motions besides. Where none was reached, the top is a structure that springs held, without the springs' energy, which can lie above or below the true saddle. Where the way in has a top too, the values are for the one whose free energy at 500 K is estimated to be higher, and each rate takes whichever is higher by its own method and temperature. A second learned potential also annealed some of the best structures, and its structure is used where DFT found that clearly lower. A lower pose or path, or another reaction altogether, may exist.", "states": "All of these are r²SCAN+rVV10's, unless a key names another method. An atom's number is its place in the cell, and a bonded neighbour is any atom within about 1.3 times the sum of the covalent radii, which at a saddle can be a mere contact. Energies count from the surface before the step, with any arriving gas far away. The dipole is the whole cell's, and is positive where its positive end is on top. The room above a site is the mean distance to the inhibitors' nearest heavy atom from points 1.5, 3 and 4.5 Å above it, each counted up to 6 Å. Positions are those of the precursor and the atoms that hold it, with the vacuum along +z.", "rates": "Rates are by transition-state theory, from each named method's energies on r²SCAN+rVV10's structures, with a value for each temperature. The spread is the range of the methods' logarithms. rev-vdW-DF2 and optB88-vdW are close kin, so their agreement shows little. Gases are ideal, with their translation, rigid rotation, symmetry number and spin. Estimated vibrations come from a rule of ours, which turns a gas's rigid motions into soft vibrations and is fitted to calculated ones, so their prefactors are only typical ones. On 919 calculated states, most of them outside that fit, it misses the free energy's thermal part by 12% on average (about 13-fold in a rate at 280 °C), and by far more with bulky ligands, so it's shifted to match a like calculated state where there is one. For a bulky precursor that is bonded or reacting on an insulator's layer, that shift instead comes from fits of ours to how tightly its structure is held, made on about 4,000 calculated states. With each face left out in turn, they miss those states' thermal part by 5% on average (about threefold in a rate at 250 °C). They're less sure in the most crowded states, and at a top that is no saddle. On a conductor's layer the same fits are used, and are less sure, since they were made on insulators. They're corrected there by half of their mean miss on the clean face, for that precursor or else for others. Every site is taken to cover 0.2 nm², to match the calculated one, to ignore its neighbours and to trap each molecule that strikes it while it's empty. Desorption follows from that by detailed balance. “At once” marks a constant over kT/h, about 10¹³ s⁻¹, where this theory fails and no spread is given. A reaction's rate is how fast an unreacted site is converted for good, if that were its only reaction. A product can fall back until its by-product leaves, or until a further step uses it up, which is assumed to take a second. Only the time that a site spends unreacted is counted, unless a reaction's note says otherwise, so a rate can exceed that step's. An H atom that splits off an arriving molecule on a metal is assumed not to return. The rate includes the wait for a molecule, so it can't exceed the collisions, and methods that all reach that limit may still differ on the barrier. Tunnelling, other conformers and a weakly bound molecule's free gliding are left out, so the spread isn't the whole error. These are single steps on an ideal face, and not rates of growth."}, "known_errors": ["This method's transition states missed our check against measurements: r²SCAN+rVV10 put 18 of 19, mostly of small molecules on silicon and metals, lower against the gas than experiments do, and was off by 0.38 eV on average (76% of their mean size, or 3.7 decades in a rate at 250 °C), and rev-vdW-DF2 by 0.30 eV (59%). A second check judged r²SCAN+rVV10's mean errors by pass marks that we fixed beforehand. Its measurements are mostly of small molecules, and its desorptions mostly of weakly bound ones, near 200 K. The 55 free-energy barriers to desorption from metals were 22% off, mostly too high, which passes, but is no better than guessing one value for all (rev-vdW-DF2 was 30% off, mostly too low, and misses). Without Au and Ag r²SCAN+rVV10's error is 32%, which would miss. The 31 on bare oxides and graphite were 18% off, which passes (rev-vdW-DF2 was 29% off, and misses). The 20 prefactors of desorption were 1.5 decades off, mostly too high, which only just passes, but is no better than guessing one value for all. The 16 free-energy barriers to a first reaction on metals were 26% off, mostly too low, which misses (rev-vdW-DF2 was 26% off, mostly too low, and misses). The 14 free-energy barriers to a layer's decomposition on metals were 51% off, mostly too high, which misses, and is no better than guessing one value for all (rev-vdW-DF2 was 50% off, and misses). The worst was four times too high, in a perfect layer that left its fragments no free site, and 3 more layers gave no value. The 10 chances that a precursor reacts at a collision were 4.2 decades off, too high in 8, which misses, and is no better than guessing one value for all (rev-vdW-DF2 was 4.0 decades off, too high in 8, and misses). About half of those references are our estimates from the dose that saturates a face, whereas the calculation is for its best site. The 12 chances that H₂ or CH₄ reacts at a collision with a metal were 1.6 decades off, too high in 12, which passes (rev-vdW-DF2 was 1.0 decades off, too high in 10, and passes). The 43 full layers' densities were 27% off, which misses. On metals the outcome was right for 42 of 43 molecules that react on heating, and 18 of 27 that leave whole, which misses. Another 5 of its slowest cases hadn't ended. No rate was checked for a precursor of Mo, Ru or Hf, on a native oxide, or for any precursor on a layer.", "The layer is one packing in a small periodic cell, on an ideal slab, and a missing molecule repeats in every cell. A real layer has a range of gaps, and boundaries and dirt, and can spread aside to make room. A co-reactant can also change it, as by hydrolysing a silane's remaining ligands. So these numbers don't say whether a real film grows. No barrier in a layer has been checked against a measurement.", "Forty cases on layers were searched again, from another seed and with twice the effort. In r²SCAN+rVV10, 76 bound states moved by 0.06 eV on average (5% of the binding), and three were lower by 0.2 to 0.9 eV. 126 reactions' tops moved by 0.15 eV (13% of their mean distance from the gas's level): 12 were lower by 0.2 to 1.3 eV, and 14 higher by 0.2 to 1.0. So the fastest rate at 250 °C moved over a hundredfold on 17 of 75 faces. Both searches share their potentials and their rules for sites, and can miss the same path.", "Outside the rates, energies are electronic ones, extrapolated to no smearing, with no zero-point, thermal or entropy terms and no spin–orbit coupling. They hold for this slab and coverage, and the slab's size wasn't varied for this case.", "These are calculated steps on ideal slabs, and no forecast of whether or where a film grows, even where the methods agree. A rule that we built on such steps called 22 of 50 published cases of selective deposition rightly (44%), where always saying “no selectivity” gets 25."], "on_the_full_layer": {"the_layer_alone": {"room_above_the_roomiest_site_Å": 3.1, "work_function_eV": 3.01, "dipole_e_Å": 1.87}, "binding": {"value": {"quantity": "adsorption energy of the whole precursor, which is negative where it binds", "eV": {"r²SCAN+rVV10": -0.63, "optB88-vdW": -0.81, "rev-vdW-DF2": -0.53}, "agreement": "The slab's 3 methods with dispersion agree on the sign, and span 0.28 eV, or 44% of r²SCAN+rVV10's value."}, "held_by": "no bond or hydrogen bond, going by distances", "shortest_distances_Å": {"its H to an inhibitor's H": 2.08}, "height_of_its_Ru_above_the_undisturbed_layer's_highest_heavy_atom_Å": 1.7, "bader_charge_of_the_bound_molecule_e": -0.04, "notes_on_the_results": {"doubts": ["The whole precursor binds more strongly once it has entered between the inhibitors, which is listed as a reaction."]}}, "reactions": [{"sort": "scission of its Ru–CO bond", "equation": "Ru(tmm)(CO)₃ → Ru(tmm)(CO)₂* + CO*"}, {"sort": "scission of one of its C–H bonds", "equation": "Ru(tmm)(CO)₃ → C₇H₅O₃Ru* + H*, by C–H scission", "outcome": "DFT converged a saddle, which in the learned potential leads from the whole precursor to the products.", "doubts": ["Some of these results are doubtful; see the notes after them."], "values": [{"quantity": "energy of the saddle, from the layer and the gas apart", "eV": {"r²SCAN+rVV10": -0.3, "optB88-vdW": -0.08, "rev-vdW-DF2": -0.01}, "agreement": "The slab's 3 methods with dispersion agree on the sign, and span 0.29 eV, or 97% of r²SCAN+rVV10's value."}, {"quantity": "barrier, from the bound precursor to the saddle", "eV": {"r²SCAN+rVV10": 0.33, "optB88-vdW": 0.73, "rev-vdW-DF2": 0.53}, "agreement": "The slab's 3 methods with dispersion span 0.40 eV, or 121% of r²SCAN+rVV10's value."}, {"quantity": "that top less the same reaction's on the clean face, each from its own reactants apart, in its own cell and at its own best site, which needn't be the same one", "eV": {"r²SCAN+rVV10": 3.61, "optB88-vdW": 2.82, "rev-vdW-DF2": 3.27}, "agreement": "The slab's 3 methods with dispersion agree on the sign, and span 0.79 eV, or 22% of r²SCAN+rVV10's value."}, {"quantity": "reaction energy with all the products on the surface, from the layer and the gas apart", "eV": {"r²SCAN+rVV10": -0.72, "optB88-vdW": -0.46, "rev-vdW-DF2": -0.39}, "agreement": "The slab's 3 methods with dispersion agree on the sign, and span 0.33 eV, or 46% of r²SCAN+rVV10's value."}], "states": [{"state": "the reaction's top", "energy_eV": -0.3, "lengths_Å": {"C162–H166": 1.57, "H166–Ru90": 1.64, "C162–Ru85": 2.3}, "height_of_its_Ru_above_the_undisturbed_layer's_highest_heavy_atom_Å": 0.5, "bonded_neighbours_Å": {"Ru85": "H167 1.87, C162 2.30, 9 Ru at 2.58 to 2.75", "Ru90": "H166 1.64, C162 2.11, 9 Ru at 2.64 to 2.75", "C162": "H167 1.17, C163 1.47, Ru90 2.11, Ru89 2.15, Ru85 2.30", "H166": "Ru90 1.64"}, "bader_charges_e": {"Ru85": 0.08, "Ru90": 0.09, "C162": -0.35, "H166": -0.07}, "work_function_eV": 4.08, "dipole_e_Å": 0.92}, {"state": "the products on the surface", "energy_eV": -0.72, "lengths_Å": {"C162–H166": 2.67, "H166–Ru90": 1.77, "C162–Ru85": 2.28}, "height_of_its_Ru_above_the_undisturbed_layer's_highest_heavy_atom_Å": 0.4, "bonded_neighbours_Å": {"Ru85": "H167 1.85, C162 2.28, 9 Ru at 2.58 to 2.75", "Ru90": "H166 1.77, C162 2.07, 9 Ru at 2.58 to 2.82", "C162": "H167 1.18, C163 1.45, Ru90 2.07, Ru89 2.16, Ru85 2.28", "H166": "Ru90 1.77, Ru81 1.84, Ru86 1.89"}, "bader_charges_e": {"Ru85": 0.1, "Ru90": 0.19, "C162": -0.41, "H166": -0.26}, "work_function_eV": 4.01, "dipole_e_Å": 0.99}], "positions_Å": {"the reaction's top": "Ru85 0.01 3.13 12.30; Ru89 1.30 5.43 12.34; Ru90 -1.34 5.44 12.43; Ru161 -0.59 4.90 17.13; C162 0.00 4.77 13.92; C163 0.48 5.28 15.21; C164 1.33 4.51 16.10; C165 0.06 6.52 15.79; H166 -1.50 5.23 14.05; H167 -0.12 3.62 14.10; H168 2.11 5.04 16.64; H169 1.60 3.50 15.81; H170 0.79 7.11 16.32; H171 -0.67 7.10 15.23; C172 -0.90 3.15 17.83; O173 -1.08 2.12 18.30; C174 -2.37 5.49 17.39; O175 -3.43 5.89 17.64; C176 0.18 5.68 18.67; O177 0.61 6.15 19.62"}, "notes_on_the_results": {"doubts": ["The search moved inhibitors by up to 2.3 Å across the face, and the energies include that. No barrier to those moves was calculated, so the layer may block more than this shows."]}}, {"sort": "the whole precursor's entry between the inhibitors, to bind there", "equation": "Ru(tmm)(CO)₃ → Ru(tmm)(CO)₃*, between the inhibitors"}], "not_searched": ["No attack on the inhibitor was searched, since none of the usual sorts suits it and this precursor."], "rates": {"celsius": [150, 250, 350], "gas_pressure_Pa": 10, "log10_collisions_with_a_site_per_second": [4.2, 4.2, 4.1], "the_whole_molecule": {"vibrations": "estimated", "entropy_of_adsorption_J_per_mol_K_at_250_C_and_1_bar": -184, "desorption": {"log10_prefactor_per_second_at_250_C": 17.6, "arrhenius_activation_energy_eV_at_250_C": {"r²SCAN+rVV10": 0.52, "optB88-vdW": 0.69}, "log10_rate_constant_per_second": {"r²SCAN+rVV10": [11.4, 12.6, "at once"], "rev-vdW-DF2": [12.6, "at once", "at once"], "optB88-vdW": [9.3, 10.9, 11.9], "spread": [3.3, null, null]}}, "log10_share_of_sites_taken_if_it_did_not_react": {"r²SCAN+rVV10": [-7.1, -8.4, -9.2], "rev-vdW-DF2": [-8.3, -9.4, -10.0], "optB88-vdW": [-5.1, -6.7, -7.8], "spread": [3.2, 2.7, 2.2]}}, "reactions": [{"equation": "Ru(tmm)(CO)₃ → Ru(tmm)(CO)₂* + CO*"}, {"equation": "Ru(tmm)(CO)₃ → C₇H₅O₃Ru* + H*, by C–H scission", "note": "By r²SCAN+rVV10 at 150 °C its H could return within a second, so its rate holds only if that H is carried off.", "vibrations": "estimated", "over_its_transition_state_from_the_bound_molecule": {"log10_prefactor_per_second_at_250_C": 11.9, "arrhenius_activation_energy_eV_at_250_C": {"r²SCAN+rVV10": 0.11, "rev-vdW-DF2": 0.3, "optB88-vdW": 0.5}, "log10_rate_constant_per_second": {"r²SCAN+rVV10": [10.6, 10.8, 11.0], "rev-vdW-DF2": [8.3, 9.0, 9.5], "optB88-vdW": [5.9, 7.0, 7.8], "spread": [4.7, 3.8, 3.2]}}, "log10_reverse_rate_constant_per_second": {"r²SCAN+rVV10": [8.1, 8.9, 9.6], "rev-vdW-DF2": [8.5, 9.3, 9.8], "optB88-vdW": [8.5, 9.3, 9.9], "spread": [0.4, 0.4, 0.3]}, "log10_chance_that_a_colliding_molecule_reacts_before_it_leaves": {"r²SCAN+rVV10": [-0.8, -1.7, -2.3], "rev-vdW-DF2": [-4.2, -4.5, -4.7], "optB88-vdW": [-3.4, -3.9, -4.1], "spread": [3.4, 2.8, 2.4]}, "log10_rate_per_site_per_second_if_it_were_the_only_reaction": {"r²SCAN+rVV10": [3.4, 2.4, 1.8], "rev-vdW-DF2": [0.0, -0.4, -0.6], "optB88-vdW": [0.8, 0.3, 0.0], "spread": [3.4, 2.8, 2.4]}}, {"equation": "Ru(tmm)(CO)₃ → Ru(tmm)(CO)₃*, between the inhibitors"}]}}, "on_the_layer_with_one_molecule_missing": {"the_layer_alone": {"room_above_the_roomiest_site_Å": 3.9, "work_function_eV": 3.27, "dipole_e_Å": 1.65}, "binding": {"value": {"quantity": "adsorption energy of the whole precursor, which is negative where it binds", "eV": {"r²SCAN+rVV10": -3.99, "optB88-vdW": -3.25, "rev-vdW-DF2": -3.39}, "agreement": "The slab's 3 methods with dispersion agree on the sign, and span 0.74 eV, or 19% of r²SCAN+rVV10's value."}, "held_by": "bonding of its C to the face's Ru, bonding of its Ru to the face's Ru, bonding of its O to the face's Ru and hydrogen bonding of its O to an inhibitor's H", "shortest_distances_Å": {"its Ru to the face's Ru": 2.6, "its C to the face's Ru": 1.99}, "height_of_its_Ru_above_the_undisturbed_layer's_highest_heavy_atom_Å": -2.0, "bader_charge_of_the_bound_molecule_e": -1.67}, "reactions": [{"sort": "scission of its Ru–CO bond", "equation": "Ru(tmm)(CO)₃ → Ru(tmm)(CO)₂* + CO*", "outcome": "DFT converged a saddle, which in the learned potential leads from the whole precursor to the products. On the way in between the inhibitors, the potential found no hump that lay above both its own top of the reaction and a level 1.1 eV under the gas.", "values": [{"quantity": "energy of the saddle, from the layer and the gas apart", "eV": {"r²SCAN+rVV10": -3.88, "optB88-vdW": -3.18, "rev-vdW-DF2": -3.27}, "agreement": "The slab's 3 methods with dispersion agree on the sign, and span 0.70 eV, or 18% of r²SCAN+rVV10's value."}, {"quantity": "barrier, from the bound precursor to the saddle", "eV": {"r²SCAN+rVV10": 0.11, "optB88-vdW": 0.07, "rev-vdW-DF2": 0.12}, "agreement": "The slab's 3 methods with dispersion span 0.05 eV, or 45% of r²SCAN+rVV10's value."}, {"quantity": "that top less the same reaction's on the clean face, each from its own reactants apart, in its own cell and at its own best site, which needn't be the same one", "eV": {"r²SCAN+rVV10": 0.06, "optB88-vdW": -0.03, "rev-vdW-DF2": 0.07}, "agreement": "The slab's 3 methods with dispersion lie on both sides of zero, and span 0.10 eV, about a value near zero."}, {"quantity": "reaction energy with all the products on the surface, from the layer and the gas apart", "eV": {"r²SCAN+rVV10": -4.12, "optB88-vdW": -3.45, "rev-vdW-DF2": -3.56}, "agreement": "The slab's 3 methods with dispersion agree on the sign, and span 0.67 eV, or 16% of r²SCAN+rVV10's value."}], "states": [{"state": "the reaction's top", "energy_eV": -3.88, "lengths_Å": {"Ru146–C161": 2.9, "Ru146–Ru88": 2.97, "C161–Ru88": 1.87}, "height_of_its_Ru_above_the_undisturbed_layer's_highest_heavy_atom_Å": -2.1, "bonded_neighbours_Å": {"Ru88": "C161 1.87, 10 Ru at 2.67 to 2.97", "Ru146": "C157 1.85, C159 2.09, C148 2.14, C147 2.18, C149 2.28, Ru89 2.54, Ru93 2.70, Ru88 2.97", "C161": "O162 1.18, Ru88 1.87"}, "bader_charges_e": {"Ru88": 0.11, "Ru146": 0.63, "C161": 0.75}, "work_function_eV": 3.58, "dipole_e_Å": 1.36}, {"state": "the products on the surface", "energy_eV": -4.12, "lengths_Å": {"Ru146–C161": 3.44, "Ru146–Ru88": 3.01, "C161–Ru88": 2.06}, "height_of_its_Ru_above_the_undisturbed_layer's_highest_heavy_atom_Å": -2.2, "bonded_neighbours_Å": {"Ru88": "C161 2.06, 10 Ru at 2.67 to 3.01", "Ru146": "C157 1.85, C159 2.07, C148 2.14, C147 2.19, C149 2.29, Ru89 2.53, Ru93 2.68, Ru88 3.01, Ru94 3.14", "C161": "O162 1.21, Ru88 2.06, Ru83 2.08, Ru84 2.10"}, "bader_charges_e": {"Ru88": 0.1, "Ru146": 0.59, "C161": 0.55}, "work_function_eV": 3.64, "dipole_e_Å": 1.3}], "positions_Å": {"the reaction's top": "Ru88 4.00 5.45 12.50; Ru89 1.33 5.40 12.29; Ru90 -1.36 5.44 12.32; Ru93 2.74 7.91 12.36; Ru94 0.01 7.79 12.39; Ru97 4.08 10.11 12.29; Ru98 1.36 10.12 12.30; Ru146 2.04 6.43 14.51; C147 1.46 8.01 15.90; C148 2.71 8.33 15.26; C149 3.77 7.46 15.59; C150 2.77 9.26 14.09; H151 0.57 8.56 15.64; H152 1.49 7.64 16.92; H153 4.70 7.53 15.03; H154 3.83 7.05 16.59; H155 3.70 9.91 14.25; H156 1.91 9.99 14.23; C157 1.76 5.11 15.78; O158 1.53 4.26 16.52; C159 0.07 6.31 13.85; O160 -0.96 5.83 14.42; C161 4.12 4.45 14.08; O162 4.25 3.86 15.09"}}, {"sort": "the reaction of a pose as DFT relaxed it", "equation": "Ru(tmm)(CO)₃ → its products* (Ru–C parted)", "outcome": "A pose that the learned potential had reached from the gas, with springs keeping the precursor whole, reacted as DFT relaxed it. No barrier before that pose was searched for.", "doubts": ["Some of these results are doubtful; see the notes after them."], "values": [{"quantity": "reaction energy with all the products on the surface, from the layer and the gas apart", "eV": {"r²SCAN+rVV10": -3.86, "optB88-vdW": -3.19, "rev-vdW-DF2": -3.25}, "agreement": "The slab's 3 methods with dispersion agree on the sign, and span 0.67 eV, or 17% of r²SCAN+rVV10's value."}], "states": [{"state": "the products on the surface", "energy_eV": -3.86, "height_of_its_Ru_above_the_undisturbed_layer's_highest_heavy_atom_Å": -2.0, "bonded_neighbours_Å": {"Ru146": "C161 1.87, C159 2.06, C150 2.18, C148 2.22, C149 2.23, C157 2.32, Ru94 2.68, Ru89 2.73, Ru93 2.81"}, "bader_charges_e": {"Ru146": 0.67}, "work_function_eV": 3.59, "dipole_e_Å": 1.34}], "notes_on_the_results": {"doubts": ["The search moved inhibitors by up to 1.6 Å across the face, and the energies include that. No barrier to those moves was calculated, so the layer may block more than this shows."]}}], "not_searched": ["No further reaction was searched, since in the learned potential the precursor reacts freely with the face itself."], "note_on_the_rates": "The bound precursor hardly leaves at these temperatures, so its metal is taken up however slowly it then reacts.", "rates": {"celsius": [150, 250, 350], "gas_pressure_Pa": 10, "log10_collisions_with_a_site_per_second": [4.2, 4.2, 4.1], "the_whole_molecule": {"vibrations": "estimated", "entropy_of_adsorption_J_per_mol_K_at_250_C_and_1_bar": -221, "desorption": {"log10_prefactor_per_second_at_250_C": 19.5, "arrhenius_activation_energy_eV_at_250_C": {"r²SCAN+rVV10": 3.96, "rev-vdW-DF2": 3.36, "optB88-vdW": 3.22}, "log10_rate_constant_per_second": {"r²SCAN+rVV10": [-27.7, -18.7, -12.5], "rev-vdW-DF2": [-20.5, -12.9, -7.7], "optB88-vdW": [-18.9, -11.5, -6.6], "spread": [8.8, 7.2, 5.9]}}, "log10_share_of_sites_taken_if_it_did_not_react": {"r²SCAN+rVV10": [0.0, 0.0, 0.0], "rev-vdW-DF2": [0.0, 0.0, 0.0], "optB88-vdW": [0.0, 0.0, 0.0], "spread": [0.0, 0.0, 0.0]}}, "reactions": [{"equation": "Ru(tmm)(CO)₃ → Ru(tmm)(CO)₂* + CO*", "note": "By r²SCAN+rVV10 at 150 °C its product mostly falls back, so its rate rests on the assumed further step, and would be higher if that is quicker, as when its parts move apart on the metal or one of them desorbs.", "vibrations": "estimated", "over_its_transition_state_from_the_bound_molecule": {"log10_prefactor_per_second_at_250_C": 13.2, "arrhenius_activation_energy_eV_at_250_C": {"r²SCAN+rVV10": 0.1, "rev-vdW-DF2": 0.1, "optB88-vdW": 0.05}, "log10_rate_constant_per_second": {"r²SCAN+rVV10": [12.0, 12.3, 12.4], "rev-vdW-DF2": [12.0, 12.2, 12.3], "optB88-vdW": [12.6, 12.7, 12.8], "spread": [0.6, 0.5, 0.5]}}, "log10_reverse_rate_constant_per_second": {"r²SCAN+rVV10": [10.1, 10.6, 10.9], "rev-vdW-DF2": [9.5, 10.1, 10.6], "optB88-vdW": [9.8, 10.4, 10.8], "spread": [0.6, 0.5, 0.3]}, "log10_rate_of_first_reaching_its_product_per_site_per_second": {"r²SCAN+rVV10": [4.2, 4.2, 4.1], "rev-vdW-DF2": [4.2, 4.2, 4.1], "optB88-vdW": [4.2, 4.2, 4.1], "spread": [0.0, 0.0, 0.0]}, "log10_rate_per_site_per_second_if_it_were_the_only_reaction": {"r²SCAN+rVV10": [2.0, 1.7, 1.5], "rev-vdW-DF2": [2.4, 2.1, 1.8], "optB88-vdW": [2.7, 2.3, 2.0], "spread": [0.7, 0.6, 0.5]}}, {"equation": "Ru(tmm)(CO)₃ → its products* (Ru–C parted)", "note": "No barrier was found on the path to its product. By r²SCAN+rVV10 at 150 °C its product mostly falls back, so its rate rests on the assumed further step, and would be higher if that is quicker.", "vibrations": "estimated", "log10_rate_per_site_per_second_if_it_were_the_only_reaction": {"r²SCAN+rVV10": [-1.1, -0.9, -0.7], "rev-vdW-DF2": [-1.2, -0.9, -0.7], "optB88-vdW": [-0.4, -0.2, -0.2], "spread": [0.8, 0.7, 0.5]}}]}}, "run_times": ["annealing of the layer with the learned potential PET-MAD and D3(BJ), 2 runs (145 to 160 atoms): 325 to 338 s each on 16 vCPUs (AMD EPYC).", "search for the precursor's poses on the layer with the learned potential PET-MAD and D3(BJ), 2 runs (162 to 177 atoms): 736 s each on 16 vCPUs (AMD EPYC).", "search for the precursor's reaction in the layer with the learned potential PET-MAD and D3(BJ), 3 runs (162 to 177 atoms): 2,365 to 4,009 s each on 16 vCPUs (AMD EPYC).", "r²SCAN+rVV10 relaxation of a molecule in the DFT code, with the learned potential PET-MAD choosing the steps (17 atoms): 42 s on 8 vCPUs (AMD EPYC).", "r²SCAN+rVV10 single point of a molecule in the DFT code, with a search for lower electronic states (17 atoms): 45 s on 8 vCPUs (AMD EPYC).", "r²SCAN+rVV10 relaxation, with the learned potential PET-MAD choosing the steps, 14 runs (145 to 177 atoms): 77 to 910 s each on 16 vCPUs (AMD EPYC, Intel Xeon).", "anneals by molecular dynamics, and relaxations with a learned potential, and not DFT, 6 runs (162 to 177 atoms): 63 to 224 s each on one shared H100.", "r²SCAN+rVV10 single point, with a search for lower electronic states, 12 runs (145 to 177 atoms): 1,648 to 8,022 s each on 16 vCPUs (AMD EPYC, Intel Xeon).", "r²SCAN+rVV10 held relaxation, with the learned potential PET-MAD choosing the steps (177 atoms): 343 s on 16 vCPUs (AMD EPYC).", "r²SCAN+rVV10 search for a saddle in the DFT code, with the learned potential PET-MAD choosing the steps, 4 runs (162 to 177 atoms): 402 to 2,248 s each on 16 vCPUs (AMD EPYC, Intel Xeon).", "a run of the DFT code that needed more memory (177 atoms): 3,561 s on 16 vCPUs (Intel Xeon).", "r²SCAN+rVV10 single point, with a search for lower electronic states (177 atoms): 2,708 s on 32 vCPUs (Intel Xeon).", "rev-vdW-DF2 single point, with a search for lower electronic states, 13 runs (145 to 177 atoms): 719 to 4,271 s each on 16 vCPUs (AMD EPYC, Intel Xeon).", "optB88-vdW single point, with a search for lower electronic states, 13 runs (145 to 177 atoms): 724 to 3,171 s each on 16 vCPUs (AMD EPYC, Intel Xeon).", "rev-vdW-DF2 single point of a molecule in the DFT code, with a search for lower electronic states (17 atoms): 36 s on 8 vCPUs (AMD EPYC).", "optB88-vdW single point of a molecule in the DFT code, with a search for lower electronic states (17 atoms): 38 s on 8 vCPUs (AMD EPYC)."]}